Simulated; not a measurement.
{"formula": "Hf6RuTe2", "space_group": "P-62m", "property": "relaxed structure and formation energy", "method": {"name": "r²SCAN", "program": "dft", "known_error": "On compounds other than oxides and halides in our tests, it missed measured formation enthalpies by 0.06 eV per atom and volumes by 1.6% on average. Its competing phases and elements may have used any of our builds. Put on one zero, their energies agreed within 0.13 meV per atom in nine of ten, but about one magnetic run in fifty ended in another state."}, "notes": ["A learned potential took the relaxation's first steps, and DFT finished it. No distortion of lower symmetry was looked for, except any that an order of spins or orbitals brings, so the crystal may be unstable against one.", "The values with spin–orbit coupling rest on a further run, with no atom moved. All the others leave it out.", "The hull is built from a list of measured and predicted phases of these elements, in the same method. Most of those were relaxed by a learned potential and then loosely by DFT, which in a few left the potential's cell as it was.", "In our tests the cohesive energies of 22 transition metals missed by 0.4 eV per atom on average, and a compound carries its elements' errors in proportion.", "The states at the Fermi level are averaged over about 0.1 eV.", "A label such as Hf1 counts that element's sites, in the structure's order.", "The formation energy is relative to hcp Hf, hcp Ru and trigonal Te.", "Our list of phases has no other structure of this formula, so none was compared."], "structure": {"cell": {"a": 7.806, "c": 3.562}, "sites": [["Hf", "3f", 0.402, 0, 0], ["Hf", "3g", 0.7517, 0, 0.5], ["Ru", "1a", 0, 0, 0], ["Te", "2d", "1/3", "2/3", 0.5]], "relaxed_in": "r²SCAN", "before_relaxation": {"source": "a calculated one from the Open Quantum Materials Database", "space_group": "P-62m", "cell": {"a": 7.839, "c": 3.557}, "sites": [["Hf", "3f", 0.4004, 0, 0], ["Hf", "3g", 0.7509, 0, 0.5], ["Ru", "1a", 0, 0, 0], ["Te", "2d", "1/3", "2/3", 0.5]]}}, "values": {"formation_energy_eV_per_atom": -0.512, "energy_above_hull_meV_per_atom": 68, "cohesive_energy_eV_per_atom": 5.96, "band_gap_eV": 0.0, "states_at_fermi_level_per_eV_per_atom": 0.5, "unenhanced_sommerfeld_coefficient_mJ_per_K2_per_mol_of_atoms": 1.17, "density_g_per_cm3": 12.61, "volume_Å3_per_atom": 20.88, "magnetic_order": "none", "formation_energy_with_spin_orbit_eV_per_atom": -0.51, "band_gap_with_spin_orbit_eV": 0.0, "states_at_fermi_level_with_spin_orbit_per_eV_per_atom": 0.51, "dimensions_of_bonding": 3, "is_polar": false, "nearest_neighbours_Å": {"Hf–Ru": 2.63, "Hf–Te": 2.97}, "neighbours": {"Hf1": "4 Te at 2.97 Å, 1 Ru at 3.14 Å and 8 Hf (2 at 3.26, 4 at 3.27 and 2 at 3.56 Å)", "Hf2": "2 Ru at 2.63 Å (85° apart), 2 Te at 2.99 Å and 10 Hf at 3.26 to 3.56 Å", "Ru": "9 Hf (6 at 2.63 and 3 at 3.14 Å)", "Te": "9 Hf (6 at 2.97 and 3 at 2.99 Å)"}, "shortest_distances_of_other_pairs_Å": {"Ru–Ru": 3.56}, "lowest_mixture_of_other_formulas": [{"formula": "Hf3Te2", "space_group": "I4/mmm", "share_of_atoms": 0.556, "formation_energy_eV_per_atom": -0.698, "structure_is_from": "the Materials Project"}, {"formula": "HfRu", "space_group": "Pm-3m", "share_of_atoms": 0.222, "formation_energy_eV_per_atom": -0.864, "structure_is_from": "the Materials Project"}, {"formula": "Hf", "share_of_atoms": 0.222}], "energy_above_that_mixture_meV_per_atom": 68}, "notes_on_the_results": {"notes": ["Through its 4 Te, Hf1 shares edges with 8 Hf, and corners with 16 Hf (Hf–Te–Hf 67 to 143°). Through its 2 Te, Hf2 shares edges with 2 Hf, and corners with 12 Hf (Hf–Te–Hf 67 to 143°). That count leaves out Ru.", "No lower state came from starting with parallel spins. The first, coarse run had moments, which died in the relaxation."]}, "run_times": {"relaxation_and_ground_state": ["The learned potential PET-MAD, first guess at the structure, which DFT may not use (9 atoms): 12 s on 4 vCPUs (AMD EPYC).", "r²SCAN single point, 5 runs (9 atoms): from 29 s (250 k-points, light settings) to 58 s (686 k-points) on 4 vCPUs (Intel Xeon), summing to 3.4 min.", "r²SCAN relaxation, 3 runs (9 atoms): from 12 s (686 k-points, 5 steps) to 28 s (275 k-points, spin-polarised, 6 steps) on 16 vCPUs, summing to 66 s.", "r²SCAN single point with band energies (9 atoms, 275 k-points, bands at 132 k-points): 29 s on 16 vCPUs (Intel Xeon).", "r²SCAN single point with density of states (9 atoms, 128 k-points, 1,024-point k-mesh for the density of states): 48 s on 4 vCPUs (Intel Xeon).", "r²SCAN+SOC single point with density of states (9 atoms, 128 k-points, 1,024-point k-mesh for the density of states): 49 s on 16 vCPUs (Intel Xeon).", "Together these used 56 vCPU-minutes."]}}